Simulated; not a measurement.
{"formula": "Na3Li4Sn2", "space_group": "P-3m1", "property": "plasma frequency and Fermi velocity", "method": {"name": "r²SCAN", "program": "The DFT code and BoltzTraP2 26.3.1", "known_error": "In our tests on 28 metals, its plasma frequencies missed the measured ones by 13% in the median and were mostly too high, most of all in the magnets Fe and FeSn, at 1.7 and 2.6 times the measured."}, "notes": ["BoltzTraP2 interpolated the bands from 136 irreducible k-points. The sums over the Fermi surface are at 300 K, without spin–orbit coupling. The plasma frequency is Drude's, unscreened. All electrons are taken to have one mean free path λ, which isn't calculated. Correlations that make electrons heavier are left out."], "structure": {"cell": {"a": 4.901, "c": 9.482}, "sites": [["Na", "1a", 0, 0, 0], ["Na", "2d", "1/3", "2/3", 0.4187], ["Li", "2c", 0, 0, 0.2914], ["Li", "2d", "1/3", "2/3", 0.1044], ["Sn", "2d", "1/3", "2/3", 0.7769]], "relaxed_in": "r²SCAN", "starting_structure": "a calculated one from the Alexandria database"}, "values": {"plasma_frequency_eV": 2.91, "rms_fermi_velocity_1e5_m_per_s": 5.08, "resistivity_times_mean_free_path_1e-16_ohm_m2": 31.7, "lowest_plasma_frequency_eV": 1.09, "highest_plasma_frequency_eV": 3.47, "resistivity_times_mean_free_path_along_best_axis_1e-16_ohm_m2": 22.6, "resistivity_times_mean_free_path_along_worst_axis_1e-16_ohm_m2": 165}, "ground_state": {"method": "r²SCAN", "program": "dft", "energy_above_hull_meV_per_atom": 18, "magnetic_order": "none"}, "notes_on_the_results": {"notes": ["The plasma frequency is 3.47 eV in the ab plane and 1.09 along c, with a root mean square of 2.91. On their own k-mesh, these sums have 0.27 states per eV and atom at the Fermi level.", "The resistivity times λ is 22.6 × 10⁻¹⁶ Ω m² in the ab plane and 165 along c, with a harmonic mean of 31.7."]}, "run_times": {"this_property": ["r²SCAN single point with band energies (9 atoms, 243 k-points, bands at 54 k-points): 6 s on 4 vCPUs (AMD EPYC).", "r²SCAN single point with band energies, 2 runs (9 atoms, 243 k-points): 6 s (bands at 320 k-points) and 7 s (bands at 136 k-points) on 16 vCPUs.", "BoltzTraP2, band interpolation and Boltzmann transport, 2 runs (9 atoms, 6 bands): 3 s (54 irreducible k-points) and 4 s (136 irreducible k-points) on 4 vCPUs (AMD EPYC).", "Together these used 4.3 vCPU-minutes."]}}